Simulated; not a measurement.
{"material": "amorphous B₆₉N₃₁ at 2.935 g/cm³", "nominal_atomic_percent": {"B": 69.0, "N": 31.0}, "how_its_cells_were_made": "Learned potentials (NEPs) cooled 6 melts of about 100 atoms (starting temperature 4000 to 4600 K) at 8.8 to 40 K/ps, at the stated density. Of several coolings of each, the amorphous one of lowest energy was annealed by the learned potential PET-MAD. The amorphous ones were 6 from NEP89. VASP, in r²SCAN+rVV10 without spin, then relaxed each glass's atoms at 0 K. Springs hindered gas molecules from forming while it was hot. The density is an input. So fast a quench leaves far more dangling bonds than a real film has, and the composition may really crystallise or unmix.", "cell": "Number 6 of 6. One cell's values scatter about the glass's.", "atoms_in_the_cell": {"B": 69, "N": 31}, "structure": {"method": "A learned potential's quench, last relaxed in r²SCAN+rVV10 by our DFT code.", "cubic_cell_side_angstrom": 8.74, "positions_angstrom": {"B": [[0.84, 3.95, 7.42], [3.53, 3.14, 2.75], [5.0, 5.41, 3.99], [7.56, 5.95, 3.97], [3.46, 7.98, 4.8], [6.3, 5.19, 6.13], [5.75, 7.42, 5.12], [2.57, 7.66, 7.78], [4.43, 8.12, 7.2], [1.53, 6.06, 2.73], [0.08, 5.68, 1.92], [5.76, 3.75, 0.63], [2.56, 6.46, 0.32], [7.6, 1.54, 3.79], [7.07, 8.17, 2.75], [1.48, 8.26, 6.61], [8.04, 2.71, 0.47], [4.99, 2.44, 3.44], [2.81, 0.0, 0.19], [3.9, 8.48, 3.17], [8.04, 3.67, 5.03], [3.94, 5.73, 0.8], [1.63, 2.7, 0.54], [5.18, 5.92, 8.36], [2.44, 0.52, 5.26], [1.21, 5.56, 8.68], [2.59, 6.18, 4.11], [2.04, 3.16, 3.55], [4.42, 3.83, 7.38], [3.56, 1.55, 6.31], [3.89, 5.94, 6.23], [4.78, 5.73, 2.29], [2.33, 1.55, 8.3], [3.6, 1.41, 0.71], [0.22, 0.83, 1.67], [7.01, 3.77, 2.68], [3.29, 3.9, 5.13], [8.1, 8.17, 5.11], [8.01, 7.5, 0.25], [5.25, 0.87, 2.84], [2.72, 8.7, 1.98], [7.6, 5.18, 8.34], [1.68, 7.62, 4.8], [0.05, 6.01, 6.23], [3.23, 6.7, 2.17], [8.65, 1.73, 5.93], [0.59, 2.97, 2.85], [0.76, 7.56, 3.25], [1.23, 4.91, 4.27], [2.47, 6.07, 7.17], [6.94, 7.33, 7.36], [6.2, 8.11, 0.31], [6.22, 0.84, 6.18], [3.24, 4.29, 8.64], [5.1, 4.04, 2.91], [6.49, 1.49, 1.67], [5.1, 1.56, 8.36], [5.5, 2.79, 5.27], [6.96, 3.04, 7.21], [4.21, 4.12, 1.44], [7.69, 1.23, 8.42], [6.39, 5.96, 1.68], [1.23, 0.54, 4.05], [3.74, 1.4, 2.41], [5.6, 8.4, 3.77], [0.98, 3.01, 6.06], [1.71, 1.35, 6.68], [5.99, 1.4, 4.41], [1.28, 0.24, 8.14]], "N": [[3.7, 5.3, 4.8], [8.01, 3.04, 3.61], [6.27, 0.83, 0.3], [5.0, 5.2, 6.96], [8.02, 7.42, 3.73], [7.43, 1.6, 6.89], [0.54, 2.39, 1.46], [8.61, 5.14, 4.86], [4.12, 3.0, 5.96], [1.25, 0.13, 2.53], [5.48, 7.38, 8.02], [4.78, 0.84, 7.0], [8.61, 0.84, 4.72], [6.82, 8.14, 6.01], [6.18, 5.94, 4.76], [8.64, 6.03, 0.46], [6.32, 5.19, 0.35], [1.12, 5.45, 7.11], [5.57, 3.01, 8.02], [6.85, 7.42, 1.43], [1.88, 3.68, 4.99], [0.5, 7.44, 5.83], [6.84, 2.98, 1.4], [8.1, 3.77, 8.05], [0.0, 0.15, 0.24], [4.36, 7.38, 5.85], [6.67, 3.68, 5.78], [7.41, 5.91, 6.96], [7.63, 0.82, 2.43], [7.51, 5.28, 2.57], [1.73, 4.03, 0.02]]}}, "density": {"method": "It's an input.", "g_per_cm3": 2.94}, "pressure": {"method": "The static pressure at that density, in r²SCAN+rVV10 by our DFT code.", "known_error": "It was within 1.5 GPa of VASP's in 19 films. It depends on the quench, and isn't a prediction of a deposited film's stress.", "gpa": 3.0}, "thermal_conductivity": {"method": "Calculated by the harmonic theory of Allen and Feldman, in r²SCAN+rVV10 without spin, by our plane-wave PAW DFT code. That relaxed the cell's atoms again at its volume, to 0.003 eV/Å, and found its force constants by perturbation theory, at 500 eV and the k-point (¼, ¼, ¼). They were interpolated to 4×4×4 wavevectors. The long-ranged forces of the Born charges are left out in this cell, where the filled and empty levels at that k-point, which may be a defect's, lie within 0.5 eV, and the levels there are smeared by 0.05 eV. A mode's diffusivity sums its couplings to the others by the heat flux, and we gave that sum's delta function a Gaussian's standard deviation of 2.5 meV, which is four spacings of the lower half of the modes. The modes have Bose–Einstein statistics, and the structure is frozen at every temperature. Anharmonicity, the long free paths of sound waves, any electrons' heat and a film's interfaces are left out.", "known_error": "It failed its check, and can read far too low. For 17 films of silicon nitride, silicon and carbon at room temperature, it gave a median 0.7 of the measured value, and 0.4 to 1.0 for eight in ten. It told them apart no better than one constant does. Hydrogenated silicon came out at a third of the measured value, and a bulk diamond-like carbon at under a tenth. Three carbon films read 0.8 to 1.5 at room temperature, and 0.4 to 0.9 at 100 K.", "cautions": ["Some of these results are doubtful; see the notes after them."], "at_300_k_w_per_m_k": 2.2, "along_x_y_and_z_at_300_k_w_per_m_k": [2.16, 2.25, 2.2], "by_temperature_w_per_m_k": {"100 K": 0.482, "150 K": 0.944, "200 K": 1.42, "250 K": 1.85, "300 K": 2.2, "400 K": 2.72, "500 K": 3.04, "600 K": 3.26}, "notes_on_the_results": {"cautions": ["In this cell, halving or doubling the Gaussian changes the value at 300 K by 11%.", "In this cell, halving or doubling the Gaussian changes the value at 100 K by 38%."]}}, "run_times": ["r²SCAN+rVV10 relaxation, perturbation theory and Allen–Feldman sums in our DFT code (100 atoms): 239 s on 16 vCPUs (AMD EPYC)."]}